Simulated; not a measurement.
{"material": "amorphous Al₂SiO₅", "defect": "interstitial Li", "method": "These results are calculated by density functional theory, in the hybrid HSE06 unless a key names another functional. The film is modelled by 6 periodic cells, with no surface, which were chosen from 8 for a low energy, a wide gap and few dangling bonds. First the learned potential PET-MAD-S 1.6 quenched them from the melt at about 70 K/ps, with springs to keep hot anions from pairing. r²SCAN then aged each by keeping whichever of over 100 local disturbances lowered it, and r²SCAN+rVV10 relaxed it to zero stress. Plain r²SCAN then relaxed its atoms once more. Each site is a random hollow of a cell. The film only relaxes about the defect, and isn't melted or annealed with it, so an impurity that was there during growth may be bonded otherwise. The search can move the defect by a bond or more, and to another place at each charge. Our plane-wave PAW DFT code relaxed each charge at fixed volume and spin, first in r²SCAN (500 eV) from distorted starts and from the neighbouring charges' structures, and then in HSE06 (450 eV) from the best of those, at the k-point (¼, ¼, ¼), with Γ too for the band edges. Spin–orbit coupling and zero-point motion are left out. Charged cells have Kumagai and Oba's correction, and vertical levels that of Gake et al., both in our own code, with the film's dielectric constants from perturbation theory in r²SCAN, at Γ in one to three of its cells.", "known_error": "In our tests, mostly on vacancies, H and main-group guests in oxides and nitrides, a site's thermodynamic level in HSE06 moved by 0.05 eV in VASP at the same structures (root mean square), by 0.2 in a cell four times as large, and by 0.2 with 60% more starts, which moved a mean of six sites by 0.1. Most hardly moved, and a few by 1 eV or more. Those starts moved HSE06's vertical levels by 0.4 eV, and formation energies in both HSE06 and r²SCAN by 0.2, apart from two sites in Si₃N₄. Where we compared them, HSE06's gaps of such cells lay from about 1.5 eV under measured ones (SiO₂ and AlN) to about 1 over (Nb₂O₅), so whether a level near an edge is in a real film's gap isn't settled.", "check_against_measurements": "In HSE06, eleven vertical levels in amorphous oxides were 0.9 eV from measured absorption, photoemission and detrapping energies (root mean square), which misses our bar of 0.6, though an absorption also has the attraction that these leave out. The error in a change was 1.2 eV, against 2.1 for predicting none. HSE06's thermodynamic levels in two silicate glasses failed against redox potentials in melts: under 80% of pairs were in order, and changes were worse than predicting none. A melt compensates each charge and these cells don't, and the errors follow the defect's charge, by about 1 eV for each unit.", "warnings": ["Some of these results are doubtful; see the notes after them."], "definitions": "A level is the Fermi level at which two relaxed charges are equal in energy, whatever barrier lies between them. A vertical level keeps the atoms of its first charge, and has no attraction between electron and hole. Each method's edges are its own highest filled and lowest empty levels of the same cell with nothing added. They can be tail states, and they and the film's own traps can lie on the miscoordinated atoms that a fast quench leaves. U is the level at which a charge gains an electron less that at which it loses one. It is given only at sites where every carrier is on or beside the defect, and the spin on the Li changes in both steps with no bond between anions made or broken, so its mean needn't be the difference of the mean levels. A carrier counts as spread if under about half of it lies in a sphere of 15 atoms' volume. So small a cell can't hold a shallow, hydrogen-like state. A state with no unpaired electron is spin-restricted. Each method has its own state of each charge, which is the lowest that it found, except that one with a spread carrier has to be 0.7 eV lower to count, and one with a carrier trapped elsewhere 0.5 eV. Charges that weren't tried can be lower, as the film itself can trap further carriers. A bond is any contact within 0.45 Å of the covalent radii's sum that no third atom bridges at over 80°. Formation energies have the Fermi level at the method's own valence edge, and exchange atoms with bcc Li. They leave out what the glass itself gained, where undoing the defect shows a gain. If the Li held all the change, its formal valence would be the charge.", "charges_tried": ["+1", "0"], "sites": 6, "levels": [{"charges": "+1/0", "above_valence_edge_in_hse06_ev": {"mean": 5.43, "standard_deviation": 0.26, "sites": 6}, "below_conduction_edge_in_hse06_ev": {"mean": 0.31, "standard_deviation": 0.25, "sites": 6}, "above_valence_edge_by_site_in_hse06_ev": [5.63, 5.57, 5.67, 5.11, 5.1, 5.51], "above_valence_edge_in_r2scan_ev": {"mean": 4.51, "standard_deviation": 0.25, "sites": 6}, "notes_on_hse06": ["At all 6 sites a carrier lies mainly on the film's atoms beyond the defect's first neighbours at charge 0, in a trap that the film has anyway or that the defect made."]}], "states_in_hse06": [{"charge": "+1", "sites_where_it_is_the_lowest_of_the_charges_tried_somewhere_in_the_gap": 6, "sites_by_unpaired_electrons": {"0": 6}, "bonds_of_the_added_Li": {"O": {"mean_number": 3.3, "mean_length_angstrom": 2.05}}, "formation_energy_in_r2scan_ev": {"mean": -4.47, "standard_deviation": 0.2, "sites": 6}}, {"charge": "0", "sites_by_where_its_carriers_lie": {"some trapped elsewhere in the film": 6}, "sites_where_it_is_the_lowest_of_the_charges_tried_somewhere_in_the_gap": 6, "sites_by_unpaired_electrons": {"1": 6}, "sites_by_element_with_most_spin": {"Al": 5, "Si": 1}, "spin_on_the_added_Li_where_the_state_has_unpaired_electrons": {"mean": 0.02, "standard_deviation": 0.04, "sites": 6}, "bonds_of_the_added_Li": {"O": {"mean_number": 3.5, "mean_length_angstrom": 2.04}}, "formation_energy_in_r2scan_ev": {"mean": 0.04, "standard_deviation": 0.36, "sites": 6}}], "film": {"cells": 6, "atoms_in_a_cell": {"Al": 28, "O": 70, "Si": 14}, "atoms_of_all_its_cells_by_number_of_bonds_in_r2scan": {"Al": {"4": 94, "5": 68, "6": 6}, "O": {"2": 172, "3": 244, "4": 4}, "Si": {"4": 80, "5": 4}}, "density_in_r2scan_rvv10_g_per_cm3": 2.79, "static_dielectric_constant_in_r2scan": 6.5, "electronic_dielectric_constant_in_r2scan": 2.54, "gap_in_hse06_ev": 5.74, "gap_in_r2scan_ev": 4.6, "cells_found_to_trap_one_hole_stably_with_nothing_added_in_hse06": "6 of 6", "level_of_that_hole_above_valence_edge_in_hse06_ev": {"mean": 0.53, "standard_deviation": 0.25, "sites": 6}, "cells_found_to_trap_one_electron_stably_with_nothing_added_in_hse06": "3 of 6"}, "notes_on_the_results": {"warnings": ["HSE06 often shares a hole between two O in silica, as at five of our six sites of Al there, where spin resonance finds it on one."]}, "run_times": ["a batch of r²SCAN relaxations in our DFT code, 52 runs (112 to 113 atoms): 14 to 661 s each on 16 vCPUs (AMD EPYC, Intel Xeon).", "a batch of r²SCAN single points in our DFT code, 6 runs (112 atoms): 9 to 12 s each on 16 vCPUs (AMD EPYC).", "a batch of HSE06 relaxations in our DFT code, 24 runs (112 to 113 atoms): 51 to 598 s each on 16 vCPUs (AMD EPYC, Intel Xeon).", "a batch of HSE06 single points in our DFT code, 6 runs (112 atoms): 20 to 32 s each on 16 vCPUs (AMD EPYC)."]}